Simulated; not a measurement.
{"formula": "Hf2ZrC3", "space_group": "Pnma", "property": "optical response and colour of a metal", "method": {"name": "r²SCAN", "program": "dft", "known_error": "In our tests on 21 metals, its reflectance near 633 nm missed the measured one by 4 percentage points in the median, but by 19 to 28 in copper, TiN and AuAl₂, and in an earlier test by 38 in VN."}, "notes": ["The spectrum is that of independent particles, without local fields or spin–orbit coupling. The free electrons' damping isn't calculated, but taken as 0.1 eV. The transitions between bands are smeared by 0.1 eV, and their lifetimes, which would smooth peaks and dips, are left out.", "A reflectance is a flat surface's at normal incidence, and the colour is that of its mirror reflection in daylight. They and ε are means over polarisations. The film is free-standing and has that mean ε, and the sunlight is AM1.5G. The sphere is far smaller than the wavelength, and a value for a range is a mean over photon energy.", "The lowest plasmon is taken as the first energy at which ε₁ rises through zero with an ε₂ under 2, or under 5 if that zero is sharp. The strongest peak of energy loss can lie far higher. Over 8 eV ε₁ often grazes zero, so the plasmon can be many eV wide, and another zero could have counted. Its energy hasn't been tested against measurement."], "values": {"unscreened_plasma_energy_of_free_electrons_eV": 3.43, "polarisation_of_plasmon_and_onset": "none, as they are those of the mean ε", "lowest_plasmon_eV": 16.27, "interband_onset_eV": null, "reflectance_percent": {"450 nm": 39, "550 nm": 43, "633 nm": 46, "650 nm": 46}, "permittivity_at_633_nm": {"ε1": 3.3, "ε2": 15}, "interband_ε2": {"0.5 eV": 28, "0.75 eV": 30, "1 eV": 25, "1.25 eV": 20, "1.5 eV": 17, "2 eV": 14, "3 eV": 10, "5 eV": 9.2}, "colour_CIELAB": {"L*": 72, "a*": 1, "b*": 4, "C*": 4}, "sunlight_absorbed_by_an_opaque_piece_percent": 52, "daylight_through_a_10_nm_film_percent": 33, "width_of_hyperbolic_range_eV": 0.0, "absorption_of_a_small_sphere_in_water_um2_per_um3": {"400 to 700 nm": 16, "700 to 1350 nm": 6.7}, "mean_interband_ε2_from_800_to_2500_nm": 24}, "structure": {"cell": {"a": 6.596, "b": 4.665, "c": 9.894}, "sites": [["Hf", "4c", 0.1246, 0.25, 0.0834], ["Hf", "4c", 0.125, 0.25, 0.7499], ["Zr", "4c", 0.1254, 0.25, 0.4168], ["C", "4c", 0.3732, 0.25, 0.9158], ["C", "4c", 0.375, 0.25, 0.2498], ["C", "4c", 0.3768, 0.25, 0.5844]], "relaxed_in": "r²SCAN", "starting_structure": "a calculated one from the Alexandria database"}, "ground_state": {"method": "r²SCAN", "program": "dft", "energy_above_hull_meV_per_atom": 4, "magnetic_order": "none"}, "notes_on_the_results": {"notes": ["The mean ε₁ first rises through zero at 0.74 eV, but with an ε₂ of 33 that is too damped to count as a plasmon. The lowest zero that is sharp, or has little loss, is the plasmon at 16.27 eV.", "Up to 8 eV, the mean ε₂ of the transitions between bands has a local peak of 31 at 0.7 eV. It is already over 1 at 0.3 eV, the lowest energy that is looked at, so no onset is given. A clear window, in which it stays under 1 just above the plasmon, is looked for only where the plasmon lies under 5 eV.", "The absorption of a small sphere of it in water has no strong, clear peak between 0.5 and 5 eV, but rises to 37 μm² per μm³ by 5 eV. The sphere's plasmon needs ε₁ near −3.5 and a small ε₂."]}, "run_times": {"this_property": ["r²SCAN single point with independent-particle optics (24 atoms, 210 k-points, 105-point k-mesh for the optics, 310 bands, k·p interpolation between the k-points): 1.7 min on 16 vCPUs (AMD EPYC)."]}}